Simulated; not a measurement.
{"formula": "UV2O8", "space_group": "Pnma", "property": "electric field gradients and quadrupole couplings", "method": {"name": "r²SCAN", "program": "dft", "known_error": "In our tests on 74 crystals, 83 quadrupole couplings of various elements lay typically 10% from the measured ones, and within 25% four times in five, though small ones can be far off."}, "notes": ["The gradients are for atoms at rest. Vzz is the tensor's principal value of largest size. A coupling is the size of eQVzz/h, for the isotope's tabulated quadrupole moment Q (Stone, IAEA, INDC(NDS)-0833, 2021). A site's number counts its element's sites in the structure's order. The gradients are calculated with harder PAW data than usual, which can change the gradients at elements other than U by about a tenth.", "Spin–orbit coupling is left out, which can move the gradients at and beside U. In our tests it moved some heavy elements' by next to nothing, and Bi's in Bi₂Se₃ by over half.", "The remaining notes are on the crystal's structure and ground state.", "Where empty 5f levels set the gap, that in r²SCAN can be far narrower than a hybrid functional's, and we haven't tested it against measurement.", "With spin–orbit coupling a gap in r²SCAN is usually too narrow, so it needn't be nearer the real one than the gap without."], "caution": "Some of these results are doubtful; see the notes after them.", "values": {"sites": {"U": {"Vzz_1e21_V_per_m2": 91.9, "asymmetry": 0.25, "Vzz_axis": "towards a neighbouring O"}, "V": {"Vzz_1e21_V_per_m2": -2.73, "asymmetry": 0.46, "isotope": "51V", "quadrupole_coupling_size_MHz": 3.43, "highest_NQR_line_MHz": 0.719}, "O1": {"Vzz_1e21_V_per_m2": 1.0, "asymmetry": 0.22, "isotope": "17O", "quadrupole_coupling_size_MHz": 0.619, "highest_NQR_line_MHz": 0.184}, "O2": {"Vzz_1e21_V_per_m2": 2.64, "asymmetry": 0.14, "isotope": "17O", "quadrupole_coupling_size_MHz": 1.63, "highest_NQR_line_MHz": 0.488}, "O3": {"Vzz_1e21_V_per_m2": 3.9, "asymmetry": 0.34, "isotope": "17O", "quadrupole_coupling_size_MHz": 2.42, "highest_NQR_line_MHz": 0.71}, "O4": {"Vzz_1e21_V_per_m2": -2.55, "asymmetry": 0.91, "isotope": "17O", "quadrupole_coupling_size_MHz": 1.58, "highest_NQR_line_MHz": 0.424}, "O5": {"Vzz_1e21_V_per_m2": -2.77, "asymmetry": 0.6, "isotope": "17O", "quadrupole_coupling_size_MHz": 1.72, "highest_NQR_line_MHz": 0.486}}}, "structure": {"cell": {"a": 5.759, "b": 11.948, "c": 10.718}, "sites": [["U", "4c", 0.0664, 0.25, 0.1018], ["V", "8d", 0.17, 0.5717, 0.1683], ["O", "4c", 0.2993, 0.25, 0.9953], ["O", "4c", 0.3308, 0.25, 0.2849], ["O", "8d", 0.065, 0.1144, 0.7376], ["O", "8d", 0.1419, 0.6309, 0.0293], ["O", "8d", 0.1661, 0.0659, 0.1556]], "relaxed_in": "r²SCAN", "starting_structure": "a calculated one from the Materials Project"}, "ground_state": {"method": "r²SCAN", "program": "dft", "energy_above_hull_meV_per_atom": 0, "magnetic_order": "none"}, "notes_on_the_results": {"notes": ["Where the asymmetry is near 1, Vzz's sign and axis say little.", "The remaining notes are on the crystal's structure and ground state.", "Learned potentials relaxed some other structures of this formula and put them higher, and DFT didn't calculate them, so one may still be lower.", "The ground state's band edges weren't searched for again with spin–orbit coupling, so its gap with that may be too wide."]}, "run_times": {"this_property": ["r²SCAN single point with electric field gradients (44 atoms, 60 k-points, 800 eV cutoff): 82 s on 16 vCPUs (AMD EPYC)."]}}